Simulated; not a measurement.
{"formula": "MgTaPd14", "space_group": "P4/mmm", "property": "optical response and colour of a metal", "method": {"name": "r²SCAN", "program": "dft", "known_error": "In our tests on 21 metals, its reflectance near 633 nm missed the measured one by 4 percentage points in the median, but by 19 to 28 in copper, TiN and AuAl₂, and in an earlier test by 38 in VN."}, "notes": ["The spectrum is that of independent particles, without local fields or spin–orbit coupling. The free electrons' damping isn't calculated, but taken as 0.1 eV. The transitions between bands are smeared by 0.1 eV, and their lifetimes, which would smooth peaks and dips, are left out.", "A reflectance is a flat surface's at normal incidence, and the colour is that of its mirror reflection in daylight. They and ε are means over polarisations. The film is free-standing and has that mean ε, and the sunlight is AM1.5G. The sphere is far smaller than the wavelength, and a value for a range is a mean over photon energy.", "The lowest plasmon is taken as the first energy at which ε₁ rises through zero with an ε₂ under 2, or under 5 if that zero is sharp."], "values": {"unscreened_plasma_energy_of_free_electrons_eV": 4.12, "least_unscreened_plasma_energy_over_polarisations_eV": 3.8, "polarisation_of_plasmon_and_onset": "across c", "lowest_plasmon_eV": null, "interband_onset_eV": null, "reflectance_percent": {"450 nm": 63, "550 nm": 64, "633 nm": 67, "650 nm": 66}, "permittivity_at_633_nm": {"ε1": -10, "ε2": 29}, "interband_ε2": {"0.5 eV": 79, "0.75 eV": 57, "1 eV": 46, "1.25 eV": 37, "1.5 eV": 31, "2 eV": 27, "3 eV": 14, "5 eV": 5.8}, "plasmonic_quality_−ε1/ε2_at_633_nm": 0.35, "colour_CIELAB": {"L*": 84, "a*": 1, "b*": 2, "C*": 2}, "sunlight_absorbed_by_an_opaque_piece_percent": 33, "daylight_through_a_10_nm_film_percent": 18, "width_of_hyperbolic_range_eV": 0.0, "absorption_of_a_small_sphere_in_water_um2_per_um3": {"400 to 700 nm": 13, "700 to 1350 nm": 3.9}, "mean_interband_ε2_from_800_to_2500_nm": 48}, "structure": {"cell": {"a": 5.565, "c": 7.783}, "sites": [["Mg", "1a", 0, 0, 0], ["Ta", "1c", 0.5, 0.5, 0], ["Pd", "1b", 0, 0, 0.5], ["Pd", "1d", 0.5, 0.5, 0.5], ["Pd", "2e", 0, 0.5, 0.5], ["Pd", "2f", 0, 0.5, 0], ["Pd", "8r", 0.2529, 0.2529, 0.2451]], "relaxed_in": "r²SCAN", "starting_structure": "a calculated one from the Alexandria database"}, "ground_state": {"method": "r²SCAN", "program": "dft", "energy_above_hull_meV_per_atom": 29, "magnetic_order": "none"}, "notes_on_the_results": {"notes": ["The free electrons' plasma energy is 4.12 eV (4.3 across c and 3.8 along c). The plasmon is given for light polarised across c, where the crystal conducts best. That polarisation's ε₁ first rises through zero at 8.01 eV, but with an ε₂ of 2.0 that is too damped to count as a plasmon. With such a loss a zero counts only if its width is under a fifth of its energy, and this one's width is 4.27 eV. That polarisation has no plasmon up to 24 eV. By axis, the lowest plasmons are: none under 8 eV across c and 7.99 eV (a zero at 0.88 eV is too damped) along c.", "For light polarised across c, the ε₂ of the transitions between bands is already over 1 at 0.3 eV, the lowest energy that is looked at, so no onset is given.", "The absorption of a small sphere of it in water has no strong, clear peak between 0.5 and 5 eV, but rises to 91 μm² per μm³ by 5 eV. The sphere's plasmon needs ε₁ near −3.5 and a small ε₂.", "From 0.88 eV to 1.08 eV, ε₁ is negative for one polarisation and positive for another. But to count as hyperbolic it has to be larger in size than ε₂ in both, and no such range is 0.05 eV wide. Within that stretch it comes nearest at 0.96 eV, where ε is −25 + 47i across c and 4.0 + 50i along c."]}, "run_times": {"this_property": ["r²SCAN single point with independent-particle optics (16 atoms, 256 k-points, 289 bands, k·p interpolation between the k-points): 5.7 min on 4 vCPUs (Intel Xeon)."]}}